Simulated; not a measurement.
{"formula": "KFeAsF6", "space_group": "C2", "property": "effective masses", "method": {"name": "r²SCAN+U without spin–orbit coupling or phonons, as the bare bands' conductivity masses, averaged over each edge's carriers at 300 K", "program": "The DFT code and BoltzTraP2 26.3.1"}, "notes": ["A carrier's mass is the harmonic mean over directions.", "The distance to the next band is the least at one k-point, among the states within 0.1 eV of the edge.", "A density-of-states mass is that of one band with both spins which would hold as many carriers.", "The moments are held in their order, which a real crystal may have lost at 300 K. Another order, even of nearly the same energy, can halve or double a heavy mass.", "Values are capped at 50 mₑ. A heavier mass is only rough, and the interpolation's noise can make it far too light.", "These masses can depend strongly on the U, and with the same U two codes differed by a quarter in one of our tests. Real carriers in such a crystal may hop as small polarons, which are left out.", "Coordinates of k are in the reciprocal axes of the conventional cell.", "The remaining notes are on the crystal's structure and ground state.", "In our tests on five chlorides and bromides, the gap in r²SCAN with a U was up to 1.5 eV too narrow. We have tested no fluoride, whose gap may be several eV too narrow.", "r²SCAN+U can choose the wrong magnetic order, or give one to a crystal that really has none."], "caution": "Some of these results are doubtful; see the notes after them.", "structure": {"cell": {"a": 5.924, "b": 9.185, "c": 5.454, "beta": 90.58}, "sites": [["K", "2a", 0, 0, 0], ["Fe", "2b", 0, 0.3233, 0.5], ["As", "2b", 0, 0.6764, 0.5], ["F", "4c", 0.1066, 0.5307, 0.3073], ["F", "4c", 0.2076, 0.16, 0.323], ["F", "4c", 0.2682, 0.8163, 0.2517]], "relaxed_in": "r²SCAN+U (U = 2.5 eV on Fe)", "starting_structure": "a calculated one from the Alexandria database"}, "values": {"electron_mass_mₑ": 2.2, "electron_masses_by_direction_mₑ": {"along b": 1.8, "along c": 2.0, "along a": 3.1}, "electron_density_of_states_mass_mₑ": 1.9, "effective_density_of_conduction_states_at_300_K_per_cm3": 6.3e+19, "conduction_bottom_at": "zone-boundary point k = (0, 0, 0.5)", "distance_to_the_next_conduction_band_of_its_spin_eV": 0.32, "distance_to_the_conduction_bottom_of_the_other_spin_eV": 0.03, "hole_mass_mₑ": "over 50", "hole_masses_by_direction_mₑ": {"along b": "over 50", "at 5° from a": "over 50", "at 5° from the normal to the ab plane": "over 50"}, "hole_density_of_states_mass_mₑ": 30, "effective_density_of_valence_states_at_300_K_per_cm3": 4.2e+21, "valence_top_at": "zone-boundary point k = (0, 0, 0.5)", "distance_to_the_next_valence_band_of_its_spin_eV": 1.68, "distance_to_the_valence_top_of_the_other_spin_eV": 1.32}, "ground_state": {"method": "r²SCAN+U", "program": "dft", "energy_above_hull_meV_per_atom": 119, "magnetic_order": "ferromagnetic", "kind_of_order_is_decided_in_this_method": false}, "notes_on_the_results": {"notes": ["Holes, whose edge lies at the zone-boundary point k = (0, 0, 0.5): 390 mₑ along b, 1200 at 5° from a and 1400 at 5° from the normal to the ab plane, with a harmonic mean of 730. Their density-of-states mass, that of one band with both spins which would hold as many carriers as all their valleys do, is 30.4 mₑ. At the edge's own wavevector, the next band of its spin lies 1.96 eV lower. Among the states within 0.1 eV of the edge, that vertical distance falls to about 1.68 eV. The other spin's edge lies about 1.32 eV lower.", "The remaining notes are on the crystal's structure and ground state.", "The magnetic order is undecided, since the lowest states are too close to rank with confidence."], "on_the_method": {"known_error": "We have no test on magnets or on bands as narrow as its holes', whose masses depend strongly on the functional and the U, and whose real carriers often hop as small polarons."}}, "run_times": {"this_property": ["r²SCAN+U single point with band energies, 5 runs (9 atoms, 288 k-points, spin-polarised): from 11 s (bands at 109 k-points) to 42 s (bands at 297 k-points) on 16 vCPUs, summing to 1.9 min.", "BoltzTraP2, band interpolation and Boltzmann transport (9 atoms, 4 bands, 487 irreducible k-points): 9 s on 4 vCPUs (AMD EPYC).", "Together these used 30 vCPU-minutes."]}}